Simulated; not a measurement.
{"formula": "CaZn2Al2", "space_group": "I4/mmm", "property": "Bader charges", "method": {"name": "r²SCAN, with Bader's analysis of the density", "program": "our DFT code", "known_error": "In our tests on over 100 crystals, our DFT code's and VASP's mean charges of an element differed by 0.01 e in the median, and by about 0.3 e at most, in perchlorates, where our DFT code's match a calculation with all the electrons."}, "notes": ["A Bader charge is not an oxidation state: in a salt it's usually smaller, and in an alloy it also counts how the atoms share the space.", "Our own script averages the atoms' charges, and gives any maximum of the density on a bond between two like atoms of a non-metal or metalloid to those atoms.", "Electrons between the atoms, as in an electride, count as an atom's unless the density has a maximum there."], "structure": {"cell": {"a": 4.11, "c": 11.241}, "sites": [["Ca", "2a", 0, 0, 0], ["Zn", "4e", 0, 0, 0.3907], ["Al", "4d", 0, 0.5, 0.25]], "relaxed_in": "r²SCAN", "starting_structure": "a calculated one from the Materials Project"}, "values": {"mean_charges_e": {"Ca": 1.38, "Zn": -1.35, "Al": 0.66}, "mean_basin_volumes_Å3": {"Ca": 14.3, "Zn": 24.9, "Al": 15.5}}, "ground_state": {"method": "r²SCAN", "program": "our DFT code", "energy_above_hull_meV_per_atom": 0, "magnetic_order": "none"}, "run_times": {"this_property": ["Our DFT code, r²SCAN single point with Bader charges (5 atoms, 864 k-points): 12 s on 4 vCPUs (Intel Xeon)."]}}